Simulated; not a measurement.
{"series": "recombinative desorption, as the strain changes (reaction: H* + H* → H₂(g); crystal: Si₀.₂₅Ge₀.₇₅; face: (001)-2×1; cover of the other sites: none; at the two atoms of one dimer (Si–H and Si–H))", "what_changes": "the strain", "about": "These values are gathered from the members' own records, and the series may have further members that aren't given here. A pair of members is compared in the methods that have both. The methods disagree on it if two put it in opposite orders, each by more than any stated margin, and it's otherwise too close to tell if one is within that margin. Signs are counted likewise. A percentage is null where the mean size is within the margin. Agreement between methods doesn't show that they're right.", "quantities": [{"quantity": "the barrier from the lowest earlier minimum on the surface to the saddle, in eV", "methods_and_checks": ["Plane-wave PAW DFT on slabs in the DFT code, with no zero-point terms. A learned potential proposed the structures, r²SCAN+rVV10 converged them, and any other method is a single point on those. This sort of step missed our check against measurements. Against 6 measured barriers to the desorption of H₂ from Si, Ge and diamond, and of HCl and HBr from Ge, with zero-point terms added and the lowest of our mechanisms for each, r²SCAN+rVV10 was off by 0.33 eV on average (15% of their mean size), and too high in 4. On the same structures the error was 0.34 eV (15%) in HSE06-D3(BJ), 0.43 eV (19%) in rev-vdW-DF2, 0.49 eV (21%) in RPBE. Of 8 differences over 0.3 eV between those cases, r²SCAN+rVV10 had the right sign in 8, and was off by 0.63 eV (39%) on average. Most of the references rest on desorption peaks with an assumed prefactor, and are uncertain by about 15%. The largest misses, on diamond, are each for one mechanism. RPBE has no dispersion term, so can put a state that dispersion binds, as it does a large adsorbed molecule, far too high. The methods' agreement is therefore also counted without it."], "members": [{"member": "that of growth on Si", "r²SCAN+rVV10": 2.46, "HSE06-D3(BJ)": 2.42, "rev-vdW-DF2": 2.26, "RPBE": 2.27}, {"member": "none", "r²SCAN+rVV10": 2.46, "HSE06-D3(BJ)": 2.42, "rev-vdW-DF2": 2.26, "RPBE": 2.27}], "agreement": {"margin": 0.03, "all methods but RPBE": {"on_each_member's_sign": {"agree": 2, "disagree": 0}, "on_each_pair's_order": {"agree": 0, "disagree": 0, "too_close_to_tell": 1}}, "all methods": {"on_each_member's_sign": {"agree": 2, "disagree": 0}, "on_each_pair's_order": {"agree": 0, "disagree": 0, "too_close_to_tell": 1}}, "HSE06-D3(BJ) against r²SCAN+rVV10": {"on_each_member's_sign": {"agree": 2, "disagree": 0}, "on_each_pair's_order": {"agree": 0, "disagree": 0, "too_close_to_tell": 1}, "mean_difference": -0.04, "mean_absolute_difference_as_percent_of_the_mean_size": 1.6, "mean_absolute_difference_in_changes_between_members_as_percent_of_their_mean_size": null}, "rev-vdW-DF2 against r²SCAN+rVV10": {"on_each_member's_sign": {"agree": 2, "disagree": 0}, "on_each_pair's_order": {"agree": 0, "disagree": 0, "too_close_to_tell": 1}, "mean_difference": -0.2, "mean_absolute_difference_as_percent_of_the_mean_size": 8.1, "mean_absolute_difference_in_changes_between_members_as_percent_of_their_mean_size": null}, "RPBE against r²SCAN+rVV10": {"on_each_member's_sign": {"agree": 2, "disagree": 0}, "on_each_pair's_order": {"agree": 0, "disagree": 0, "too_close_to_tell": 1}, "mean_difference": -0.19, "mean_absolute_difference_as_percent_of_the_mean_size": 7.7, "mean_absolute_difference_in_changes_between_members_as_percent_of_their_mean_size": null}}}, {"quantity": "the largest rise on the whole way from the reactants to the products, any desorption included, in eV", "methods_and_checks": ["Plane-wave PAW DFT on slabs in the DFT code, with no zero-point terms. A learned potential proposed the structures, r²SCAN+rVV10 converged them, and any other method is a single point on those. This sort of step missed our check against measurements. Against 6 measured barriers to the desorption of H₂ from Si, Ge and diamond, and of HCl and HBr from Ge, with zero-point terms added and the lowest of our mechanisms for each, r²SCAN+rVV10 was off by 0.33 eV on average (15% of their mean size), and too high in 4. On the same structures the error was 0.34 eV (15%) in HSE06-D3(BJ), 0.43 eV (19%) in rev-vdW-DF2, 0.49 eV (21%) in RPBE. Of 8 differences over 0.3 eV between those cases, r²SCAN+rVV10 had the right sign in 8, and was off by 0.63 eV (39%) on average. Most of the references rest on desorption peaks with an assumed prefactor, and are uncertain by about 15%. The largest misses, on diamond, are each for one mechanism. RPBE has no dispersion term, so can put a state that dispersion binds, as it does a large adsorbed molecule, far too high. The methods' agreement is therefore also counted without it."], "members": [{"member": "that of growth on Si", "r²SCAN+rVV10": 2.46, "HSE06-D3(BJ)": 2.42, "rev-vdW-DF2": 2.26, "RPBE": 2.27}, {"member": "none", "r²SCAN+rVV10": 2.46, "HSE06-D3(BJ)": 2.42, "rev-vdW-DF2": 2.26, "RPBE": 2.27}], "agreement": {"margin": 0.03, "all methods but RPBE": {"on_each_member's_sign": {"agree": 2, "disagree": 0}, "on_each_pair's_order": {"agree": 0, "disagree": 0, "too_close_to_tell": 1}}, "all methods": {"on_each_member's_sign": {"agree": 2, "disagree": 0}, "on_each_pair's_order": {"agree": 0, "disagree": 0, "too_close_to_tell": 1}}, "HSE06-D3(BJ) against r²SCAN+rVV10": {"on_each_member's_sign": {"agree": 2, "disagree": 0}, "on_each_pair's_order": {"agree": 0, "disagree": 0, "too_close_to_tell": 1}, "mean_difference": -0.04, "mean_absolute_difference_as_percent_of_the_mean_size": 1.6, "mean_absolute_difference_in_changes_between_members_as_percent_of_their_mean_size": null}, "rev-vdW-DF2 against r²SCAN+rVV10": {"on_each_member's_sign": {"agree": 2, "disagree": 0}, "on_each_pair's_order": {"agree": 0, "disagree": 0, "too_close_to_tell": 1}, "mean_difference": -0.2, "mean_absolute_difference_as_percent_of_the_mean_size": 8.1, "mean_absolute_difference_in_changes_between_members_as_percent_of_their_mean_size": null}, "RPBE against r²SCAN+rVV10": {"on_each_member's_sign": {"agree": 2, "disagree": 0}, "on_each_pair's_order": {"agree": 0, "disagree": 0, "too_close_to_tell": 1}, "mean_difference": -0.19, "mean_absolute_difference_as_percent_of_the_mean_size": 7.7, "mean_absolute_difference_in_changes_between_members_as_percent_of_their_mean_size": null}}}, {"quantity": "the reaction energy, in eV", "methods_and_checks": ["Plane-wave PAW DFT on slabs in the DFT code, with no zero-point terms. A learned potential proposed the structures, r²SCAN+rVV10 converged them, and any other method is a single point on those. This sort of step missed our check against measurements. Against 6 measured barriers to the desorption of H₂ from Si, Ge and diamond, and of HCl and HBr from Ge, with zero-point terms added and the lowest of our mechanisms for each, r²SCAN+rVV10 was off by 0.33 eV on average (15% of their mean size), and too high in 4. On the same structures the error was 0.34 eV (15%) in HSE06-D3(BJ), 0.43 eV (19%) in rev-vdW-DF2, 0.49 eV (21%) in RPBE. Of 8 differences over 0.3 eV between those cases, r²SCAN+rVV10 had the right sign in 8, and was off by 0.63 eV (39%) on average. Most of the references rest on desorption peaks with an assumed prefactor, and are uncertain by about 15%. The largest misses, on diamond, are each for one mechanism. RPBE has no dispersion term, so can put a state that dispersion binds, as it does a large adsorbed molecule, far too high. The methods' agreement is therefore also counted without it."], "members": [{"member": "that of growth on Si", "r²SCAN+rVV10": 2.0, "HSE06-D3(BJ)": 1.95, "rev-vdW-DF2": 1.66, "RPBE": 1.51}, {"member": "none", "r²SCAN+rVV10": 2.03, "HSE06-D3(BJ)": 1.97, "rev-vdW-DF2": 1.69, "RPBE": 1.56}], "agreement": {"margin": 0.03, "all methods but RPBE": {"on_each_member's_sign": {"agree": 2, "disagree": 0}, "on_each_pair's_order": {"agree": 0, "disagree": 0, "too_close_to_tell": 1}}, "all methods": {"on_each_member's_sign": {"agree": 2, "disagree": 0}, "on_each_pair's_order": {"agree": 0, "disagree": 0, "too_close_to_tell": 1}}, "HSE06-D3(BJ) against r²SCAN+rVV10": {"on_each_member's_sign": {"agree": 2, "disagree": 0}, "on_each_pair's_order": {"agree": 0, "disagree": 0, "too_close_to_tell": 1}, "mean_difference": -0.055, "mean_absolute_difference_as_percent_of_the_mean_size": 2.7, "mean_absolute_difference_in_changes_between_members_as_percent_of_their_mean_size": null}, "rev-vdW-DF2 against r²SCAN+rVV10": {"on_each_member's_sign": {"agree": 2, "disagree": 0}, "on_each_pair's_order": {"agree": 0, "disagree": 0, "too_close_to_tell": 1}, "mean_difference": -0.34, "mean_absolute_difference_as_percent_of_the_mean_size": 16.9, "mean_absolute_difference_in_changes_between_members_as_percent_of_their_mean_size": null}, "RPBE against r²SCAN+rVV10": {"on_each_member's_sign": {"agree": 2, "disagree": 0}, "on_each_pair's_order": {"agree": 0, "disagree": 0, "too_close_to_tell": 1}, "mean_difference": -0.48, "mean_absolute_difference_as_percent_of_the_mean_size": 23.8, "mean_absolute_difference_in_changes_between_members_as_percent_of_their_mean_size": null}}}]}